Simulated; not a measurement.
{"formula": "BaAl(BO3)F2", "space_group": "P-62c", "property": "point defect", "of": {"defect": "Mg on Al's site"}, "method": {"name": "r²SCAN supercell at one k-point, searched from several starting structures in PBEsol, corrected for its size, and set against HSE06's band edges", "program": "VASP 6.6.1, with our DFT code for the band edges and the permittivity, and pydefect 0.10.1 for the correction", "known_error": "Twenty-four acceptors' levels were 0.26 eV from measured ones on average, and mostly too deep, and localised holes were up to 0.8 eV too deep; formation energies were 0.5 eV off for Schottky and Frenkel pairs, nearly all in halides, and a like calculation of neutral oxygen vacancies was 0.8 eV off."}, "notes": ["Charges from +1 to −1 were calculated, in a supercell of 64 atoms whose images lie 9.8 Å apart. There, at one mean-value k-point, away from Γ, VASP relaxed nine defect structures with PBEsol, and then, with r²SCAN, the best at each charge that the defect held. A relaxation stops, often at its first step in the second functional, once it is predicted to gain under 4 meV more in the first or 8 meV in the second, and that gain is counted. One that runs out of steps may have up to 50 meV left. The size correction (after Kumagai and Oba) uses a static permittivity of 8.7 to 9.3 by axis.", "Each charge's spin was chosen at a k-point that splits degenerate levels, and in PBEsol unless another came close there, so a higher one may be the true one. Only the nearest neighbours are listed, so longer bonds may be left out. HSE06 often makes so wide a gap too narrow, by a few tenths of an eV or, in the widest, by over 2 eV, so levels may lie further from one edge or both than is given, and one just inside the true gap may be missed. The edges' error also passes into the formation energies of charged states, and of those with a shallow or localised carrier.", "The remaining notes are on the crystal's structure and ground state.", "The gap in r²SCAN is typically 20 to 30% too narrow, by our tests."], "caution": "Some of these results are doubtful; see the notes after them.", "structure": {"cell": {"a": 4.887, "c": 9.373}, "sites": [["Ba", "2a", 0, 0, 0], ["Al", "2c", "1/3", "2/3", 0.25], ["B", "2d", "2/3", "1/3", 0.25], ["O", "6h", 0.3829, 0.0555, 0.25], ["F", "4f", "1/3", "2/3", 0.0538]], "relaxed_in": "r²SCAN", "starting_structure": "a measured one from the Crystallography Open Database"}, "values": {"host_band_gap_eV": 8.3, "stable_charges": [1, 0, -1], "transition_levels": [{"charges": "+1/0", "above_valence_band_eV": null, "below_conduction_band_eV": null}, {"charges": "0/-1", "above_valence_band_eV": 2.21, "below_conduction_band_eV": 6.09, "kind": "hole localised at the defect"}], "formation_energy_with_fermi_level_at_valence_band_top_eV": {"+1": null, "0": 1.69, "-1": 3.9}, "formation_energy_with_fermi_level_in_mid_gap_eV": -0.25, "growth_for_these_energies": {"favours_the_defect": "most", "chemical_potentials_from_elements_at_0_K_eV": {"Mg": -5.03, "Al": -6.68}, "in_equilibrium_with": ["O₂ gas at 1000 K and 1 bar", "solid BaF₂ from the Materials Project", "solid Ba₃B₆O₁₁F₂ from the Materials Project", "solid MgAlBO₄ from the Materials Project", "solid Mg₃(BO₃)F₃ from the Materials Project"]}, "unpaired_electrons": {"+1": 2, "0": 1, "-1": 0}, "capture_of_a_carrier": {"charge_before": 0, "captures": "electron", "zero_phonon_line_eV": 6.09, "relaxation_energy_eV": 1.58, "mean_phonon_energy_meV": 84, "huang_rhys_factor": 18.8, "classical_barrier_to_nonradiative_capture_eV": 3.23, "emission_peak_if_radiative_eV": 4.52, "emission_width_at_300_K_eV": 0.89}}, "ground_state": {"method": "r²SCAN", "program": "our DFT code", "energy_above_hull_meV_per_atom": 0, "magnetic_order": "none"}, "notes_on_the_results": {"notes": ["Aligned by the mean electrostatic potential, HSE06's valence-band top lies 0.91 eV below r²SCAN's, and its conduction-band bottom 0.21 eV above r²SCAN's, whose gap is 7.18 eV with the supercell's settings. Unless it is said below, a deep level stays put while those edges move, so its depth changes by that edge's shift.", "At the level (0/−1) the hole is localised on a single O (one with 1 B, 2 Ba and 1 Mg neighbours). Its energy is taken from the orbital that it empties, in the distorted cell with that orbital filled, since r²SCAN would spread it out, and moves with the valence-band top from r²SCAN to HSE06.", "At a charge of −1, it has 3 O at 1.94 Å and 2 F at 1.99 Å, where Al had 3 O at 1.79 Å and 2 F at 1.84 Å. At a charge of +1, with two unpaired electrons and 80% of the atoms' spin on six O, it has 2 F at 1.91 Å and 3 O at 2.00 Å, where Al had 3 O at 1.79 Å and 2 F at 1.84 Å. At a charge of 0 the defect has the localised hole. 65% of its orbital is on one O, with 22% on another O nearby. The first O's bond to B, of 1.35 Å, lengthens by 0.02 Å, its bond to Mg, of 1.94 Å, lengthens by 0.15 Å, and its 2 bonds to Ba, of 2.82 Å, lengthen by between 0.17 and 0.21 Å.", "At a charge of 0 the defect can capture an electron from the conduction-band bottom, which frees 6.09 eV. The atoms then move, by 3.2 amu^½ Å in mass-weighted distance, and give 1.58 eV to phonons, so the emission peaks at 4.52 eV. Of that relaxation, 0.57 eV is the correction for the cell's size, mostly for the ions' polarisation beyond it. The motion and its forces are only those within the cell. By the forces that set off that motion, the phonons' mean energy is 84 meV, and so the Huang–Rhys factor is 19. That makes the band 0.86 eV wide at half its height in the cold, and 0.89 eV at 300 K. The two states' parabolas cross 3.2 eV up, which is the classical barrier to capture without light. Any error in HSE06's gap passes into these energies. Stiff modes rule the phonons' mean energy, so the Huang–Rhys factor is a lower bound. The electron is taken from its band's edge, though by this method it first traps itself in this crystal, by 1.10 eV, which would lower the zero-phonon line by as much. In our tests in GaN, this method's emission peaks were 0.15 to 0.9 eV too low.", "At a charge of +1 the second hole comes out 1.99 eV less deep than the first, but from plain r²SCAN, which tends to spread such carriers. So that charge may well lie lower, and its energy and levels aren't settled. By this method a hole also traps itself in the perfect crystal, by 1.19 eV, so no more than the rest of its depth binds it to the defect.", "These numbers aren't settled, and are only for information. With the Fermi level at the valence-band top, the formation energy came out at 1.47 eV at a charge of +1. Counted from the valence-band top, the runs put the level (+1/0) at 0.22 eV.", "F₂ and O₂ are taken as no richer than at 1000 K and 1 bar, and all else is at 0 K. With the Fermi level less than 4.40 eV below the conduction-band bottom its energy is below zero, so it would form until it had pushed the Fermi level back.", "The remaining notes are on the crystal's structure and ground state.", "The crystal's relaxation began in space group P-6 with 16 atoms in the primitive cell, and ended within 0.03 Å of the higher symmetry of space group P-62c."]}, "run_times": {"this_property": ["Our DFT code, r²SCAN single point (16 atoms, 75 k-points): 14 s on 4 vCPUs (AMD EPYC).", "Our DFT code, HSE06 single point with band energies (16 atoms, 32 k-points, bands at 2 k-points): 30 s on 16 vCPUs (AMD EPYC).", "Our DFT code, r²SCAN single point with band energies (16 atoms, 108 k-points, bands at 4 k-points): 13 s on 4 vCPUs (AMD EPYC).", "Our DFT code, r²SCAN DFPT Γ-point phonons, permittivity and Born charges with their ground state (16 atoms, 75 k-points, further k-points of its own for the field's response): 26 s on 16 vCPUs (AMD EPYC).", "pydefect, finite-size charge corrections, 14 runs: 3 to 4 s each on 4 vCPUs (AMD EPYC), summing to 46 s.", "Its runs, timed or not, include those on the perfect crystal, and any on an element, but not those behind its hull of competing phases."]}}